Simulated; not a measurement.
{"formula": "KBrF", "space_group": "I4/mmm", "property": "Bader charges", "method": {"name": "r²SCAN+rVV10, with Bader's analysis of the density", "program": "our DFT code", "known_error": "In our tests on over 100 crystals, our DFT code's and VASP's mean charges of an element differed by 0.01 e in the median, and by about 0.3 e at most, in perchlorates, where our DFT code's match a calculation with all the electrons."}, "notes": ["A Bader charge is not an oxidation state: in a salt it's usually smaller, and in an alloy it also counts how the atoms share the space.", "Our own script averages the atoms' charges, and gives any maximum of the density on a bond between two like atoms of a non-metal or metalloid to those atoms.", "The remaining notes are on the crystal's structure and ground state.", "The gap of a halide in r²SCAN+rVV10 is typically 25 to 35% too narrow, by our tests."], "values": {"mean_charges_e": {"K": 0.87, "Br": -0.07, "F": -0.81}, "mean_basin_volumes_Å3": {"K": 19.4, "Br": 32.7, "F": 16.6}}, "structure": {"cell": {"a": 3.796, "c": 19.243}, "sites": [["K", "4e", 0, 0, 0.1755], ["Br", "4e", 0, 0, 0.4385], ["F", "4e", 0, 0, 0.3098]], "relaxed_in": "r²SCAN+rVV10", "starting_structure": "a calculated one, made by putting other elements into a structure from the Materials Project or the Crystallography Open Database and relaxing it with the learned potential PET-OMat"}, "ground_state": {"method": "r²SCAN+rVV10", "program": "our DFT code", "energy_above_hull_meV_per_atom": 0, "magnetic_order": "none"}, "run_times": {"this_property": ["Our DFT code, r²SCAN+rVV10 single point with Bader charges (6 atoms, 288 k-points): 12 s on 4 vCPUs (Intel Xeon)."]}}